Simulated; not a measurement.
{"material": "amorphous SiO₂/largely crystalline HfO₂ with an oxide layer of 50% Ga and 50% Nb", "family": "dipole layers between amorphous silica and largely crystalline hafnia", "design": {"dopant": "Ga", "codopant": "Nb", "share": 50}, "added_cations_1e14_per_cm2": {"Ga": 3.63, "Nb": 3.63}, "method": "Learned potentials made this structure. NEP89 quenched the two films, and PET-MAD relaxed them, and then, with every mass set to 25 u, melted the middle of the stack at 5000 K, held it at 3200 K for 4.5 ps, cooled it to 1400 K in 9 ps and then to 100 K, and relaxed it. r²SCAN at 500 eV (PAW, Γ point, dipole correction) then relaxed it for up to 12 steps, towards 0.12 eV/Å. Atoms tagged 0 stayed where the potentials put them, and those tagged 2 moved as one body. The undoped stacks' and crystalline oxides' values were calculated beforehand in the DFT code, with the same PAW files. A threshold shift is the vacuum step of a blank, which is the same stack with a layer of HfO₂, less this stack's.", "check_against_measurements": "This method missed its check: for six elements, differences between mean shifts were 0.32 V off, where 0.25 was allowed and predicting no change gives 0.44. That supports a large change's direction, and not its size. The other quantities are unchecked. No measured shift was compared for Ga. No measured shift was compared for Nb.", "limits": "There is no silicon channel, gate metal or fixed charge, and the layer was put at the interface by hand. The potentials have no explicit long-range electrostatics. PET-MAD's energies favour large dipoles more than r²SCAN's do, so it probably exaggerates differences between layers. The slab's free faces can set its gap. The melt's height is fixed by an assumed volume for each oxide, which the added thickness mostly repeats.", "note": "This is one small glass. Its step scatters from glass to glass by 0.6 to 1.2 V, depending on the layer, so only the mean of many is a prediction. A state's shares are as the DFT code divides it among the atoms, and another division would give other shares.", "zero_of_the_shifts": "The blank only adds HfO₂ to HfO₂, which should shift nothing, yet its vacuum step lies 0.26 ± 0.05 V from that of the stack with no layer, for an unknown cause. So the zero of these shifts is unsure by about that much, and those from the blank were mostly more negative than the measured ones. This layer's mean shift is negative from the blank and positive from the stack with no layer, so the calculation doesn't show which way it moves a threshold.", "threshold_shift_of_all_cells_V": {"mean": -0.053, "standard_error": 0.07, "cells": 127, "mean_from_the_stack_with_no_layer": 0.209}, "r2SCAN": {"vacuum_step_hafnia_less_silica_eV": -1.375, "slab_gap_eV": 3.003, "highest_filled_state_shares": {"O": 0.95, "Si": 0.03, "Hf": 0.0, "Ga": 0.01, "Nb": 0.0}, "lowest_empty_state_shares": {"O": 0.34, "Si": 0.0, "Hf": 0.04, "Ga": 0.01, "Nb": 0.61}, "threshold_shift_V": -0.448, "largest_force_left_eV_per_angstrom": 0.081, "dopants": {"Ga": {"effective_coordination_number": 3.92, "oxygen_bond_angstrom": 1.849, "share_of_its_oxygens_on_Si": 0.4, "share_of_its_oxygens_on_Hf": 0.4}, "Nb": {"effective_coordination_number": 4.84, "oxygen_bond_angstrom": 1.938, "share_of_its_oxygens_on_Si": 0.11, "share_of_its_oxygens_on_Hf": 0.74}}, "Si_O_Si_bridges": 44, "oxygens_on_one_Si": 8, "O_O_bonds": 0}, "structure_from_the_learned_potentials": {"cell_angstrom": [10.5, 10.5, 29.0], "elements": "O O Si O O O O O O Si Si Si Si O O Si O Si O O O Si Si O O Si O O Si O O O O Si O Si Si O O Si O O O O O O O O Si O O O Si O O O O Si Si Si Si O Si Si O O O O O Si O O Hf O O Hf O Hf Hf O O O Hf Hf O O Hf O Hf O Hf O O O Hf O Hf O O O O O Hf O O O O O O O O O O O O O O O O Hf O O Hf Hf O O O Hf O O Hf Hf O O O Hf O O Hf Hf O Hf Hf Hf O Ga O O O O Nb O O Ga O O Ga O O O Nb Ga O Nb O Nb O O", "tags": "110010010100100011101110111010101001111001101001011001010110000100111010212121212121211122222212111112212222111211112111111211222211222212212122111111111111111111111111", "positions_angstrom": [[3.157, 2.575, 12.606], [4.232, 8.881, 9.702], [0.344, 5.976, 6.14], [9.718, 9.804, 5.328], [4.38, 2.615, 10.322], [4.152, 6.838, 7.827], [7.251, 0.693, 5.213], [9.656, 4.821, 10.796], [0.529, 8.757, 7.447], [6.877, 10.358, 11.331], [0.458, 9.596, 8.819], [3.5, 6.407, 6.4], [5.627, 5.874, 11.527], [6.832, 5.11, 6.69], [0.654, 3.058, 7.871], [5.507, 4.121, 6.558], [6.888, 10.378, 9.708], [9.364, 8.708, 11.135], [7.834, 5.626, 9.06], [6.113, 8.684, 7.832], [1.988, 2.213, 10.044], [5.411, 3.64, 9.666], [8.378, 5.754, 10.588], [4.323, 5.068, 5.943], [0.27, 8.651, 11.993], [1.727, 9.207, 11.501], [2.237, 4.207, 14.76], [5.189, 3.599, 8.066], [0.659, 2.087, 9.181], [5.562, 2.706, 5.686], [7.197, 5.468, 11.69], [8.28, 10.356, 7.416], [6.854, 1.236, 12.097], [6.818, 10.139, 8.099], [4.544, 0.043, 5.296], [2.989, 2.997, 11.038], [6.354, 3.828, 14.803], [5.428, 9.813, 11.875], [9.61, 9.356, 9.675], [5.759, 1.071, 5.85], [3.595, 9.379, 7.447], [5.7, 7.44, 11.163], [6.8, 3.202, 10.422], [9.48, 6.137, 7.069], [2.598, 4.559, 11.248], [8.721, 3.647, 7.42], [3.735, 7.748, 5.438], [1.642, 9.163, 9.88], [0.486, 8.895, 5.813], [9.976, 2.322, 10.273], [8.861, 7.233, 10.884], [1.92, 6.02, 6.617], [4.563, 8.34, 8.251], [8.559, 3.072, 12.393], [1.916, 9.595, 5.368], [5.087, 5.132, 10.206], [0.292, 7.362, 5.243], [4.643, 8.622, 11.19], [7.038, 2.81, 12.01], [8.717, 0.44, 5.944], [3.476, 9.358, 5.818], [0.119, 4.393, 5.661], [10.071, 3.192, 6.655], [9.873, 3.384, 11.526], [9.642, 1.796, 5.943], [0.574, 0.648, 8.443], [3.182, 8.267, 11.951], [6.144, 3.424, 13.247], [4.688, 5.81, 12.829], [8.234, 5.179, 7.557], [8.173, 9.527, 11.859], [5.866, 0.78, 7.446], [6.543, 5.827, 22.261], [10.091, 5.556, 20.17], [4.794, 6.941, 21.97], [8.31, 9.138, 16.836], [6.542, 4.454, 23.733], [4.655, 4.428, 19.639], [1.296, 3.164, 23.361], [8.603, 5.366, 17.832], [3.045, 4.455, 23.732], [7.978, 2.798, 18.533], [8.294, 8.414, 23.357], [3.383, 1.53, 18.415], [1.297, 9.669, 21.774], [4.465, 8.187, 17.498], [8.452, 4.427, 19.642], [9.82, 10.396, 16.542], [3.043, 5.827, 22.258], [3.044, 9.704, 23.733], [10.044, 0.581, 22.257], [10.044, 4.457, 23.734], [3.044, 2.014, 23.787], [6.544, 7.264, 23.786], [1.388, 9.673, 19.602], [1.296, 4.418, 21.777], [1.227, 0.125, 16.082], [8.689, 8.496, 18.604], [5.092, 0.289, 18.006], [7.976, 0.388, 17.974], [1.184, 8.246, 18.178], [8.292, 4.419, 21.778], [8.294, 3.163, 23.36], [6.872, 6.994, 16.401], [10.044, 2.015, 23.785], [3.043, 7.263, 23.783], [4.794, 1.692, 21.97], [10.044, 7.266, 23.785], [1.542, 1.486, 14.781], [2.865, 2.786, 16.962], [10.469, 5.313, 15.66], [8.292, 9.668, 21.773], [6.387, 2.581, 15.832], [1.271, 0.758, 18.25], [6.494, 9.842, 16.031], [4.132, 0.138, 14.462], [8.294, 6.943, 21.969], [9.434, 7.635, 15.785], [4.55, 5.661, 17.998], [6.545, 1.724, 17.617], [3.096, 0.356, 20.083], [10.179, 3.01, 19.635], [9.715, 1.431, 18.376], [6.544, 0.578, 22.26], [2.1, 0.08, 12.147], [2.902, 3.108, 19.7], [10.043, 9.707, 23.726], [1.295, 8.414, 23.357], [4.794, 9.665, 21.776], [1.296, 1.695, 21.97], [1.082, 7.123, 15.32], [1.223, 4.258, 19.74], [4.795, 4.416, 21.775], [6.545, 2.014, 23.786], [6.545, 9.705, 23.732], [4.794, 8.411, 23.359], [2.95, 5.677, 20.079], [8.294, 1.694, 21.969], [3.044, 0.578, 22.261], [2.733, 6.982, 18.369], [1.294, 6.944, 21.968], [4.926, 9.373, 19.653], [10.043, 5.829, 22.261], [4.795, 3.162, 23.359], [0.509, 3.44, 12.618], [1.965, 4.444, 12.971], [5.26, 4.947, 15.362], [5.15, 2.758, 18.657], [1.486, 8.994, 15.014], [6.553, 5.081, 20.053], [4.624, 9.676, 15.944], [2.729, 6.676, 16.294], [7.754, 4.69, 14.964], [7.796, 9.297, 19.963], [6.335, 8.123, 19.91], [0.008, 2.604, 16.819], [3.569, 7.075, 13.463], [6.53, 0.243, 20.202], [1.511, 5.029, 17.887], [1.851, 6.454, 13.576], [8.704, 5.833, 16.11], [2.772, 1.069, 13.508], [3.095, 10.447, 16.877], [5.069, 6.539, 16.366], [10.068, 0.18, 20.051], [1.431, 3.742, 16.331], [4.549, 7.886, 14.866], [3.123, 8.37, 19.808]]}, "structure_after_r2SCAN": {"cell_angstrom": [10.5, 10.5, 29.0], "elements": "O O Si O O O O O O Si Si Si Si O O Si O Si O O O Si Si O O Si O O Si O O O O Si O Si Si O O Si O O O O O O O O Si O O O Si O O O O Si Si Si Si O Si Si O O O O O Si O O Hf O O Hf O Hf Hf O O O Hf Hf O O Hf O Hf O Hf O O O Hf O Hf O O O O O Hf O O O O O O O O O O O O O O O O Hf O O Hf Hf O O O Hf O O Hf Hf O O O Hf O O Hf Hf O Hf Hf Hf O Ga O O O O Nb O O Ga O O Ga O O O Nb Ga O Nb O Nb O O", "tags": "110010010100100011101110111010101001111001101001011001010110000100111010212121212121211122222212111112212222111211112111111211222211222212212122111111111111111111111111", "positions_angstrom": [[3.155, 2.379, 12.582], [4.226, 8.752, 9.736], [0.344, 5.976, 6.14], [9.718, 9.804, 5.328], [4.411, 2.587, 10.328], [4.152, 6.838, 7.827], [7.251, 0.693, 5.213], [9.658, 4.791, 10.841], [0.529, 8.757, 7.447], [6.832, 10.253, 11.318], [0.458, 9.596, 8.819], [3.5, 6.407, 6.4], [5.614, 5.79, 11.578], [6.832, 5.11, 6.69], [0.654, 3.058, 7.871], [5.507, 4.121, 6.558], [6.866, 10.33, 9.704], [9.318, 8.641, 11.09], [7.812, 5.546, 9.066], [6.113, 8.684, 7.832], [2.022, 2.15, 10.01], [5.416, 3.623, 9.654], [8.361, 5.689, 10.586], [4.323, 5.068, 5.943], [0.21, 8.521, 11.955], [1.661, 9.076, 11.475], [2.244, 3.783, 14.743], [5.189, 3.599, 8.066], [0.676, 2.081, 9.172], [5.562, 2.706, 5.686], [7.197, 5.422, 11.711], [8.28, 10.356, 7.416], [6.925, 1.135, 12.047], [6.818, 10.139, 8.099], [4.544, 0.043, 5.296], [3.006, 2.894, 11.047], [6.217, 3.43, 14.673], [5.347, 9.796, 11.854], [9.606, 9.385, 9.685], [5.759, 1.071, 5.85], [3.595, 9.379, 7.447], [5.651, 7.386, 11.364], [6.822, 3.146, 10.346], [9.48, 6.137, 7.069], [2.58, 4.437, 11.293], [8.721, 3.647, 7.42], [3.735, 7.748, 5.438], [1.626, 9.08, 9.854], [0.486, 8.895, 5.813], [9.993, 2.307, 10.26], [8.822, 7.189, 10.752], [1.92, 6.02, 6.617], [4.563, 8.34, 8.251], [8.516, 3.025, 12.357], [1.916, 9.595, 5.368], [5.112, 5.114, 10.205], [0.292, 7.362, 5.243], [4.581, 8.545, 11.246], [7.026, 2.706, 11.914], [8.717, 0.44, 5.944], [3.476, 9.358, 5.818], [0.119, 4.393, 5.661], [10.071, 3.192, 6.655], [9.853, 3.331, 11.531], [9.642, 1.796, 5.943], [0.574, 0.648, 8.443], [3.098, 8.142, 11.962], [6.018, 3.263, 13.074], [4.621, 5.609, 12.825], [8.234, 5.179, 7.557], [8.097, 9.381, 11.851], [5.866, 0.78, 7.446], [6.326, 4.884, 22.064], [9.932, 4.691, 19.971], [4.578, 5.998, 21.773], [8.047, 8.514, 16.636], [6.325, 3.511, 23.536], [4.494, 3.667, 19.439], [1.079, 2.221, 23.164], [8.371, 4.729, 17.716], [2.828, 3.512, 23.535], [7.801, 2.087, 18.226], [8.078, 7.471, 23.16], [3.206, 0.799, 18.286], [1.08, 8.726, 21.577], [4.65, 7.744, 17.373], [8.26, 3.626, 19.43], [9.66, 9.716, 16.462], [2.826, 4.884, 22.061], [2.827, 8.761, 23.536], [9.828, -0.362, 22.06], [9.827, 3.514, 23.537], [2.828, 1.071, 23.591], [6.328, 6.321, 23.589], [1.178, 8.842, 19.339], [1.079, 3.475, 21.58], [1.004, -0.24, 15.97], [8.441, 7.741, 18.352], [4.895, -0.304, 17.758], [7.722, -0.324, 17.848], [0.957, 7.399, 17.781], [8.076, 3.476, 21.581], [8.078, 2.22, 23.164], [6.794, 6.557, 16.199], [9.828, 1.072, 23.588], [2.827, 6.32, 23.586], [4.578, 0.749, 21.773], [9.828, 6.324, 23.588], [1.348, 1.242, 14.692], [2.586, 2.069, 16.874], [10.403, 4.806, 15.642], [8.076, 8.725, 21.576], [6.212, 2.082, 15.55], [1.063, 0.038, 18.143], [6.363, 9.587, 15.796], [3.934, -0.129, 14.45], [8.077, 6.0, 21.772], [9.318, 7.105, 15.666], [4.401, 5.133, 17.942], [6.374, 1.057, 17.253], [2.903, -0.536, 19.859], [9.923, 2.159, 19.532], [9.468, 0.641, 18.229], [6.327, -0.365, 22.063], [2.003, -0.042, 12.108], [2.753, 2.271, 19.606], [9.827, 8.764, 23.53], [1.079, 7.471, 23.16], [4.577, 8.722, 21.579], [1.079, 0.752, 21.773], [0.94, 6.794, 15.51], [1.021, 3.336, 19.555], [4.578, 3.473, 21.578], [6.328, 1.071, 23.589], [6.328, 8.762, 23.535], [4.578, 7.468, 23.162], [2.724, 4.779, 19.931], [8.077, 0.752, 21.772], [2.827, -0.365, 22.064], [2.427, 6.015, 18.244], [1.077, 6.001, 21.771], [4.727, 8.516, 19.41], [9.826, 4.886, 22.064], [4.578, 2.22, 23.162], [0.457, 3.313, 12.659], [1.921, 4.3, 13.003], [5.155, 4.51, 15.308], [4.979, 2.1, 18.344], [1.24, 8.6, 14.902], [6.364, 4.252, 19.896], [4.489, 9.261, 15.813], [2.764, 6.178, 16.246], [7.664, 4.188, 14.88], [7.553, 8.369, 19.784], [6.087, 7.221, 19.768], [-0.185, 1.822, 16.679], [3.41, 6.818, 13.387], [6.29, -0.676, 19.999], [1.336, 4.238, 17.75], [1.748, 6.146, 13.66], [8.603, 5.3, 16.032], [2.695, 0.903, 13.472], [2.831, 9.754, 16.751], [4.927, 6.106, 16.315], [9.872, -0.724, 19.85], [1.232, 3.007, 16.04], [4.408, 7.535, 14.806], [2.861, 7.499, 19.528]]}, "run_times": ["melt and quench of 2 cells with the learned potential PET-MAD, 64 runs (168 atoms): 3,096 to 5,842 s each on 4 vCPUs (AMD EPYC, Intel Xeon).", "r²SCAN relaxation, 127 runs (168 atoms): 116 to 860 s each on 16 vCPUs (AMD EPYC, Intel Xeon).", "HSE06 single point, 4 runs (168 atoms): 423 to 811 s each on 16 vCPUs (AMD EPYC, Intel Xeon)."]}